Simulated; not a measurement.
{"formula": "LiScSe2", "space_group": "R-3m", "property": "relaxed structure and formation energy", "method": {"name": "r²SCAN", "program": "our DFT code", "known_error": "On compounds other than oxides and halides in our tests, it missed measured formation enthalpies by 0.06 eV per atom and volumes by 1.6% on average. Its competing phases and elements may have used any of our builds. Put on one zero, their energies agreed within 0.13 meV per atom in nine of ten, but about one magnetic run in fifty ended in another state."}, "notes": ["A learned potential took the relaxation's first steps, and DFT finished it. No distortion of lower symmetry was looked for, except any that an order of spins or orbitals brings, so the crystal may be unstable against one.", "The hull is built from a list of measured and predicted phases of these elements, in the same method. Most of those were relaxed by a learned potential and then loosely by DFT, which in a few left the potential's cell as it was.", "In our tests the cohesive energies of 22 transition metals missed by 0.4 eV per atom on average, and a compound carries its elements' errors in proportion.", "The gap in r²SCAN is typically 20 to 30% too narrow, by our tests."], "structure": {"cell": {"a": 3.859, "c": 19.197}, "sites": [["Li", "3a", 0, 0, 0], ["Sc", "3b", 0, 0, 0.5], ["Se", "6c", 0, 0, 0.247]], "relaxed_in": "r²SCAN", "before_relaxation": {"source": "a calculated one, made by putting other elements into a structure from the Materials Project or the Crystallography Open Database and relaxing it with the learned potential PET-OMat", "space_group": "R-3m", "cell": {"a": 3.869, "c": 19.273}, "sites": [["Li", "3a", 0, 0, 0], ["Sc", "3b", 0, 0, 0.5], ["Se", "6c", 0, 0, 0.2473]]}}, "values": {"formation_energy_eV_per_atom": -1.831, "energy_above_hull_meV_per_atom": 0, "cohesive_energy_eV_per_atom": 4.5, "band_gap_eV": 1.48, "gap_is_direct": false, "least_direct_gap_eV": 2.27, "density_g_per_cm3": 4.22, "volume_Å3_per_atom": 20.63, "magnetic_order": "none", "dimensions_of_bonding": 3, "is_polar": false, "nearest_neighbours_Å": {"Sc–Se": 2.71, "Li–Se": 2.78}, "neighbours": {"Li": "6 Se at 2.78 Å [LiSe₆ octahedron]", "Sc": "6 Se at 2.71 Å [ScSe₆ octahedron]", "Se": "3 Sc at 2.71 Å and 3 Li at 2.78 Å"}, "shortest_distances_of_other_pairs_Å": {"Li–Li": 3.86, "Sc–Sc": 3.86, "Li–Sc": 3.9}, "lowest_mixture_of_other_formulas": [{"formula": "Sc2Se3", "space_group": "Fddd", "share_of_atoms": 0.625, "formation_energy_eV_per_atom": -1.97, "structure_is_from": "the Materials Project"}, {"formula": "Li2Se", "space_group": "Fm-3m", "share_of_atoms": 0.375, "formation_energy_eV_per_atom": -1.429, "structure_is_from": "the Materials Project"}], "energy_above_that_mixture_meV_per_atom": -63}, "notes_on_the_results": {"notes": ["Through its 6 Se, Li shares edges with 6 Li and 6 Sc, and corners with 6 Sc. Through its 6 Se, Sc shares edges with 6 Li and 6 Sc, and corners with 6 Li.", "The formation energy is relative to bcc Li, hcp Sc (ferromagnetic in r²SCAN, unlike the real metal; the moments lower that metal by about 40 meV per Sc atom) and trigonal Se.", "An estimate puts this formula's other structure higher. It rests on a stored DFT result in VASP's r²SCAN+rVV10, shifted by a fit to the scale of our DFT code's r²SCAN. Only the shift depends on a structure that a learned potential relaxed. The nearest is in space group Fd-3m, and is estimated to lie about 5 meV per atom higher.", "The relaxed crystal is itself among the listed phases, one built by analogy with a form of LiYSe₂.", "No moments survive from a start with parallel spins.", "The band gap is indirect, from Γ to the zone-boundary point k = (0, 0.5, 1). The least direct gap lies at Γ. Here k is in the reciprocal axes of the conventional cell."]}, "run_times": {"relaxation_and_ground_state": ["The learned potential PET-MAD, first guess at the structure, which DFT may not use (4 atoms): 13 s on 4 vCPUs (AMD EPYC).", "Our DFT code, r²SCAN single point, 2 runs (4 atoms): 5 s (108 k-points, spin-polarised) and 5 s (500 k-points) on 4 vCPUs.", "Our DFT code, r²SCAN relaxation (4 atoms, 108 k-points, 5 steps): 7 s on 4 vCPUs (Intel Xeon).", "Our DFT code, r²SCAN single point with band energies, 2 runs (4 atoms, 108 k-points): 3 s (bands at 8 k-points) and 5 s (bands at 88 k-points) on 4 vCPUs (Intel Xeon).", "Together these used 2.5 vCPU-minutes."]}}